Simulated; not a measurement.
{"formula": "KFeH4P4O14", "space_group": "P-1", "property": "relaxed structure and formation energy", "method": {"name": "r²SCAN+U+rVV10 (U = 2.5 eV on Fe)", "program": "dft", "known_error": "On oxides and halides with a U in our tests, it missed measured formation enthalpies by 0.03 eV per atom and volumes by 2% on average. Its competing phases and elements may have used any of our builds. Put on one zero, their energies agreed within 0.13 meV per atom in nine of ten, but about one magnetic run in fifty ended in another state."}, "notes": ["The hull is built from a list of measured and predicted phases of these elements, in the same method. Most of those were relaxed by a learned potential and then loosely by DFT, which in a few left the potential's cell as it was.", "The energies of the metals with a U, and of O₂, F₂ and Cl₂, each have a shift that is fitted to measured formation enthalpies.", "A label such as H1 counts that element's sites, in the structure's order.", "The formation energy is relative to bcc K, Fe's fitted energy, H₂ molecules, black P (measured enthalpies usually start from red P or else from white P, which lies higher) and O₂'s fitted energy.", "Our list of phases has no other structure of this formula, so none was compared.", "Its gap is called direct or indirect in the zone of the magnetic cell, which is twice as large as the crystal's primitive cell and folds its bands.", "In our tests on oxides, the gap in r²SCAN with a U missed measured ones by 0.5 eV on average, and was about as often too wide as too narrow.", "r²SCAN+U+rVV10 can choose the wrong magnetic order, or give one to a crystal that really has none."], "structure": {"cell": {"a": 4.953, "b": 7.377, "c": 7.704, "alpha": 82.73, "beta": 83.56, "gamma": 75.21}, "sites": [["K", "1a", 0, 0, 0], ["Fe", "1c", 0, 0.5, 0], ["H", "2i", 0.115, 0.7897, 0.4205], ["H", "2i", 0.3096, -0.0082, 0.6147], ["P", "2i", 0.3192, 0.2332, 0.32], ["P", "2i", 0.4184, 0.611, 0.2371], ["O", "2i", 0.1762, 0.2657, 0.1518], ["O", "2i", 0.1711, 0.1566, 0.482], ["O", "2i", 0.2596, 0.6361, 0.0751], ["O", "2i", 0.2716, 0.4096, 0.7992], ["O", "2i", 0.3016, 0.7797, 0.3474], ["O", "2i", 0.3578, 0.433, 0.3613], ["O", "2i", 0.3799, 0.8939, 0.7147]], "relaxed_in": "r²SCAN+U+rVV10 (U = 2.5 eV on Fe)", "before_relaxation": {"source": "a calculated one from the Open Quantum Materials Database", "space_group": "P-1", "cell": {"a": 4.943, "b": 7.349, "c": 7.69, "alpha": 82.51, "beta": 83.27, "gamma": 75}, "sites": [["K", "1a", 0, 0, 0], ["Fe", "1c", 0, 0.5, 0], ["H", "2i", 0.1036, 0.7895, 0.4239], ["H", "2i", 0.3054, 0.0019, 0.6152], ["P", "2i", 0.3194, 0.2288, 0.3187], ["P", "2i", 0.4182, 0.6108, 0.2366], ["O", "2i", 0.167, 0.2629, 0.1532], ["O", "2i", 0.1715, 0.1534, 0.4855], ["O", "2i", 0.2616, 0.6354, 0.0721], ["O", "2i", 0.2694, 0.4062, 0.7994], ["O", "2i", 0.2962, 0.7786, 0.3488], ["O", "2i", 0.3611, 0.4287, 0.3608], ["O", "2i", 0.3816, 0.9027, 0.7187]]}}, "values": {"formation_energy_eV_per_atom": -2.073, "energy_above_hull_meV_per_atom": 0, "band_gap_eV": 3.24, "gap_is_direct": false, "least_direct_gap_eV": 3.25, "density_g_per_cm3": 2.76, "volume_Å3_per_atom": 11.21, "magnetic_order": "antiferromagnetic", "kind_of_order_is_decided_in_this_method": true, "net_moment_μB_per_formula_unit": 0.0, "dimensions_of_bonding": 2, "is_polar": false, "nearest_neighbours_Å": {"H–O": 1.01, "P–O": 1.5, "Fe–O": 1.99, "K–O": 2.68}, "neighbours": {"K": "8 O (6 at 2.68 to 2.78 and 2 at 3.26 Å) [2 more O at 3.71 Å]", "Fe": "6 O (2 at 1.99, 2 at 2.00 and 2 at 2.02 Å) [FeO₆ octahedron]", "H1 and H2": "1 O at 1.01 to 1.02 Å, facing 1 O at 1.51 to 1.55 Å (O–H···O 169 to 172°)", "P1 and P2": "4 O at 1.50 to 1.61 Å", "O1 and O3": "1 P at 1.51 to 1.52 Å, 1 Fe at 1.99 to 2.02 Å (P–O–Fe 133°) and 1 K at 2.68 to 2.77 Å", "O2": "1 P at 1.50 Å", "O4": "1 P at 1.50 Å and 1 Fe at 2.00 Å (P–O–Fe 133°)", "O5": "1 H at 1.02 Å, 1 P at 1.55 Å and 1 K at 3.26 Å", "O6": "2 P at 1.60 and 1.61 Å (132° apart)", "O7": "1 H at 1.01 Å, 1 P at 1.56 Å and 1 K at 2.78 Å"}, "shortest_distances_of_other_pairs_Å": {"K–P": 3.51, "K–Fe": 3.69}, "lowest_mixture_of_other_formulas": [{"formula": "FeH2P3O10", "space_group": "P2_1/c", "share_of_atoms": 0.5, "formation_energy_eV_per_atom": -2.073, "structure_is_from": "the Materials Project"}, {"formula": "K(H3PO4)(H2PO4)", "space_group": "P2_1/c", "share_of_atoms": 0.25, "formation_energy_eV_per_atom": -1.851, "structure_is_from": "the Materials Project"}, {"formula": "K3H5P4O14", "space_group": "C2/c", "share_of_atoms": 0.135, "formation_energy_eV_per_atom": -2.114, "structure_is_from": "the Materials Project"}, {"formula": "KFeP2O7", "space_group": "P2_1/c", "share_of_atoms": 0.115, "formation_energy_eV_per_atom": -2.386, "structure_is_from": "the Materials Project"}], "energy_above_that_mixture_meV_per_atom": -14}, "notes_on_the_results": {"notes": ["DFT reaches this structure both by itself and after a learned potential has taken the relaxation's first steps. No distortion of lower symmetry was looked for, except any that an order of spins or orbitals brings, so the crystal may be unstable against one.", "Through its 6 O, Fe shares corners with 6 P. Through its 4 O, P1 shares corners with 1 Fe and 1 P (P–O–P 132°). Through its 4 O, P2 shares corners with 2 Fe and 1 P (P–O–P 132°). That count leaves out K.", "The strongest bonds, judged by their lengths, form layers, and the shortest contact between those is H–O at 1.51 Å. Between atoms other than H it is O–O at 2.52 Å.", "Occupations of the d shells' natural orbitals, out of 1 for each spin, with U = 2.5 eV on Fe: Fe, majority 1.00 × 2, 0.99 × 3 and minority 0.23, 0.22, 0.09 × 2, 0.06."]}, "run_times": {"relaxation_and_ground_state": ["The learned potential PET-OMat, first guess at the structure, which DFT may not use (24 atoms): 11 s on 4 vCPUs (AMD EPYC).", "r²SCAN+U+rVV10 single point, 15 runs: from 7 s (24 atoms, 40 k-points, light settings) to 17 s (48 atoms, 20 k-points, spin-polarised, light settings) on 16 vCPUs (AMD EPYC), summing to 2.7 min.", "r²SCAN+U+rVV10 relaxation, 5 runs (spin-polarised): from 14 s (24 atoms, 24 k-points, 7 steps) to 52 s (48 atoms, 90 k-points, 2 steps) on 16 vCPUs (AMD EPYC), summing to 2.9 min.", "r²SCAN+U+rVV10 single point with band energies, 3 runs (48 atoms, 90 k-points, spin-polarised): from 34 s (bands at 15 k-points) to 92 s (bands at 108 k-points) on 16 vCPUs (AMD EPYC), summing to 3.1 min.", "Together these used 2.3 vCPU-hours."]}}